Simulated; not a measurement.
{"formula": "LaAgAl6", "space_group": "P4/mmm", "property": "Bader charges", "method": {"name": "r²SCAN, with Bader's analysis of the density", "program": "our DFT code", "known_error": "In our tests on over 100 crystals, our DFT code's and VASP's mean charges of an element differed by 0.01 e in the median, and by about 0.3 e at most, in perchlorates, where our DFT code's match a calculation with all the electrons."}, "notes": ["A Bader charge is not an oxidation state: in a salt it's usually smaller, and in an alloy it also counts how the atoms share the space.", "Our own script averages the atoms' charges, and gives any maximum of the density on a bond between two like atoms of a non-metal or metalloid to those atoms.", "Electrons between the atoms, as in an electride, count as an atom's unless the density has a maximum there."], "caution": "Some of these results are doubtful; see the notes after them.", "structure": {"cell": {"a": 4.469, "c": 8.15}, "sites": [["La", "1a", 0, 0, 0], ["Ag", "1b", 0, 0, 0.5], ["Al", "2h", 0.5, 0.5, 0.1538], ["Al", "4i", 0, 0.5, 0.3283]], "relaxed_in": "r²SCAN", "starting_structure": "a calculated one from the Alexandria database"}, "values": {"mean_charges_e": {"La": 1.39, "Ag": -2.36, "Al": null}, "mean_basin_volumes_Å3": {"La": 24.0, "Ag": 29.7, "Al": 17.6}, "electrons_outside_the_atoms_per_formula_unit": null}, "ground_state": {"method": "r²SCAN", "program": "our DFT code", "energy_above_hull_meV_per_atom": 31, "magnetic_order": "none"}, "notes_on_the_results": {"notes": ["The density has maxima away from the nuclei, whose 0.62 electrons per formula unit belong to no atom.", "Some are so faint that a small change of the density could remove them. Al has +0.26 e with them and about +0.16 without, so its charge is not settled.", "The basins leave out 2% of the cell, where the density is under 0.001 electrons per bohr³ or belongs to no atom."]}, "run_times": {"this_property": ["Our DFT code, r²SCAN single point with Bader charges (8 atoms, 512 k-points): 20 s on 4 vCPUs (AMD EPYC)."]}}